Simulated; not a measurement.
{"material": "amorphous As₃₃Ge₅Se₅₁.₅S₁₀.₅", "family": "chalcogenide glasses", "design": {"Ge": 5, "As": 33, "Sb": 0, "Si": 0, "Ga": 0, "chalcogens": {"Se": 83, "S": 17}}, "nominal_atomic_percent": {"As": 33, "Ge": 5, "Se": 51.46, "S": 10.54}, "method": "A learned potential (a NEP fitted to r²SCAN-D3) cooled 16 melts of about 400 atoms from 1400 K at 0.5 K/ps in LAMMPS. The melts were cooled under 0.1 GPa, which was then released. The densities and neighbours are the potential's, at 300 K, over the 16 that stayed amorphous. The mean coordination counts an atom's neighbours, which lie within 1.18 times the sum of the covalent radii. The neighbours are counted in the same way. The rest are means over small cells, which the potential quenched faster. r²SCAN-D3 in the DFT code relaxed the atoms without spin, in a cell whose volume the potential had set, and HSE06 was run on the result. A gap lies between a cell's highest filled and lowest empty levels at Γ. The gap without tail states leaves about four orbitals per hundred atoms out of each band. The formation energy is from the elements' crystals, with no correction. The quench is many orders of magnitude faster than any real melt's, and the glass has no hydrogen or pores, so a deposited film may be denser or lighter. This composition may crystallise or unmix when it is really melted. In tests r²SCAN-D3 lowered the potential's resting cells by 20 to 75 meV/atom, so the potential's structures are approximate.", "check_against_measurements": {"summary": "This method's density was compared with 44 bulk chalcogenide glasses. It was 5% low on average and 12% low at worst, and a change between any two was off by 4.4% (root mean square). Between like glasses of one series it did no better than keeping the volume of an atom constant. The error follows the composition, for a reason that is unchecked. Ge–As–Se glasses with at most 25% Ge and at least 60% Se were 6 to 10% too light and GeS₂ 12%, while selenides with 33 to 40% Ge were within 2%, glasses with Ga within about 3%, and tellurides 0 to 5% too light. The number density is the same quantity over the known mean mass, so it has the same errors. No deposited film was compared, and nor was any gap, formation energy or coordination number.", "properties": {"density": {"bar": "met", "least_change_taken_as_resolved": "13%"}, "number density": {"bar": "met", "least_change_taken_as_resolved": "13%"}}}, "density_g_per_cm3": {"mean": 3.994, "standard_error": 0.006}, "atoms_per_nm3": {"mean": 33.228, "standard_error": 0.051}, "mean_coordination": {"mean": 2.437, "standard_error": 0.002}, "formation_energy_ev_per_atom": {"mean": -0.068, "standard_error": 0.002}, "r2scan_gap_ev": {"mean": 1.096, "standard_error": 0.13}, "r2scan_gap_without_tail_states_ev": {"mean": 1.793, "standard_error": 0.041}, "hse06_gap_ev": {"mean": 1.557, "standard_error": 0.141}, "hse06_gap_without_tail_states_ev": {"mean": 2.325, "standard_error": 0.045}, "each_glass_density_g_per_cm3": [3.962, 3.989, 4.0, 4.023, 3.961, 4.043, 4.01, 3.956, 3.972, 4.0, 3.988, 3.994, 4.006, 3.982, 3.994, 4.014], "neighbours": {"As": {"As": {"number": 0.14, "distance_angstrom": 2.553}, "Ge": {"number": 0.003, "distance_angstrom": 2.488}, "S": {"number": 0.462, "distance_angstrom": 2.286}, "Se": {"number": 2.409, "distance_angstrom": 2.435}}, "Ge": {"As": {"number": 0.022, "distance_angstrom": 2.488}, "S": {"number": 0.966, "distance_angstrom": 2.248}, "Se": {"number": 3.013, "distance_angstrom": 2.384}}, "S": {"As": {"number": 1.447, "distance_angstrom": 2.286}, "Ge": {"number": 0.458, "distance_angstrom": 2.248}, "S": {"number": 0.009, "distance_angstrom": 2.059}, "Se": {"number": 0.085, "distance_angstrom": 2.224}}, "Se": {"As": {"number": 1.545, "distance_angstrom": 2.435}, "Ge": {"number": 0.293, "distance_angstrom": 2.384}, "S": {"number": 0.017, "distance_angstrom": 2.224}, "Se": {"number": 0.15, "distance_angstrom": 2.355}}}, "small_cells": {"asked": 6, "relaxed": 6, "with_hse06": 6, "whose_relaxation_ended_early": 0, "with_crystalline_order": 0}, "run_times": ["a learned potential's quench at 0.5 K/ps in LAMMPS, 4 melts to a run, 4 runs (399 to 400 atoms): 4,330 to 5,858 s each on 4 vCPUs (AMD EPYC, Intel Xeon).", "a learned potential's quench of 6 small cells in LAMMPS (79 atoms): 311 s on 4 vCPUs (AMD EPYC).", "r²SCAN-D3 relaxation, 6 runs (78 to 80 atoms): 118 to 769 s each on 16 vCPUs (AMD EPYC, Intel Xeon).", "r²SCAN-D3 single point, 6 runs (78 to 80 atoms): 12 to 29 s each on 16 vCPUs (AMD EPYC, Intel Xeon).", "HSE06 single point, 6 runs (78 to 80 atoms): 31 to 52 s each on 16 vCPUs (AMD EPYC, Intel Xeon)."]}